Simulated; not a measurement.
{"material": "amorphous SiO₂/largely crystalline HfO₂ with an oxide layer of 75% Zr and 25% P", "family": "dipole layers between amorphous silica and largely crystalline hafnia", "design": {"dopant": "P", "codopant": "Zr", "share": 75}, "added_cations_1e14_per_cm2": {"P": 1.81, "Zr": 5.44}, "method": "Learned potentials made this structure. NEP89 quenched the two films, and PET-MAD relaxed them, and then, with every mass set to 25 u, melted the middle of the stack at 5000 K, held it at 3200 K for 4.5 ps, cooled it to 1400 K in 9 ps and then to 100 K, and relaxed it. r²SCAN at 500 eV (PAW, Γ point, dipole correction) then relaxed it for up to 12 steps, towards 0.12 eV/Å. Atoms tagged 0 stayed where the potentials put them, and those tagged 2 moved as one body. The undoped stacks' and crystalline oxides' values were calculated beforehand in the DFT code, with the same PAW files. A threshold shift is the vacuum step of a blank, which is the same stack with a layer of HfO₂, less this stack's. In trials with P alone, no chain of bonds joined the silica to the hafnia in 3 of 16 cells. The shift of such a cell is that of two separate faces with the oxide between them, and not of a bonded gate stack.", "check_against_measurements": "This method missed its check: for six elements, differences between mean shifts were 0.32 V off, where 0.25 was allowed and predicting no change gives 0.44. That supports a large change's direction, and not its size. The other quantities are unchecked. No measured shift was compared for P. No measured shift was compared for Zr.", "limits": "There is no silicon channel, gate metal or fixed charge, and the layer was put at the interface by hand. The potentials have no explicit long-range electrostatics. PET-MAD's energies favour large dipoles more than r²SCAN's do, so it probably exaggerates differences between layers. The slab's free faces can set its gap. The melt's height is fixed by an assumed volume for each oxide, which the added thickness mostly repeats.", "note": "This is one small glass. Its step scatters from glass to glass by 0.6 to 1.2 V, depending on the layer, so only the mean of many is a prediction. A state's shares are as the DFT code divides it among the atoms, and another division would give other shares.", "zero_of_the_shifts": "The blank only adds HfO₂ to HfO₂, which should shift nothing, yet its vacuum step lies 0.26 ± 0.05 V from that of the stack with no layer, for an unknown cause. So the zero of these shifts is unsure by about that much, and those from the blank were mostly more negative than the measured ones. This layer's mean shift is negative from the blank and positive from the stack with no layer, so the calculation doesn't show which way it moves a threshold.", "threshold_shift_of_all_cells_V": {"mean": -0.114, "standard_error": 0.075, "cells": 125, "mean_from_the_stack_with_no_layer": 0.138}, "r2SCAN": {"vacuum_step_hafnia_less_silica_eV": -1.971, "slab_gap_eV": 4.026, "highest_filled_state_shares": {"O": 0.95, "Si": 0.0, "Hf": 0.03, "Zr": 0.02, "P": 0.0}, "lowest_empty_state_shares": {"O": 0.35, "Si": 0.01, "Hf": 0.12, "Zr": 0.52, "P": 0.0}, "threshold_shift_V": 0.605, "largest_force_left_eV_per_angstrom": 0.092, "dopants": {"P": {"effective_coordination_number": 3.99, "oxygen_bond_angstrom": 1.535, "share_of_its_oxygens_on_Si": 0.12, "share_of_its_oxygens_on_Hf": 0.5}, "Zr": {"effective_coordination_number": 4.67, "oxygen_bond_angstrom": 2.041, "share_of_its_oxygens_on_Si": 0.32, "share_of_its_oxygens_on_Hf": 0.41}}, "Si_O_Si_bridges": 44, "oxygens_on_one_Si": 8, "O_O_bonds": 0}, "structure_from_the_learned_potentials": {"cell_angstrom": [10.5, 10.5, 30.0], "elements": "O O O O O Si Si O Si Si Si Si O O O O O O Si O O O Si O Si Si O Si Si O O O O O O Si O O O O Si O O O O Si Si Si O O O Si Si Si O O O O O O O Si O O O Si O O Si Si O O Hf O O O Hf Hf O O O O Hf O O Hf O O Hf O Hf O O O Hf O O O O O Hf Hf O O O O O O O Hf O O O O O O O Hf Hf Hf Hf O O O O O Hf O O Hf Hf O O Hf Hf O O Hf Hf O Hf Hf O O O Zr Zr O O O O P Zr O O O O P Zr O O O O Zr O Zr O O O", "tags": "0001110111010010110000111011001110100011000101001010110000100111100011111221121121211121112222111222211222222112111211222111222222121121121112211111111111111111111111111", "positions_angstrom": [[0.65, 7.372, 8.865], [7.923, 1.244, 9.094], [8.606, 9.774, 6.081], [4.538, 3.179, 14.96], [2.879, 9.768, 11.057], [7.485, 7.1, 10.227], [7.054, 9.508, 6.523], [7.102, 5.836, 11.149], [8.171, 2.789, 9.451], [6.186, 4.484, 11.014], [3.577, 5.791, 7.456], [3.44, 9.549, 12.573], [9.646, 9.429, 8.388], [1.666, 3.479, 5.529], [9.003, 7.628, 10.393], [0.365, 2.667, 7.627], [2.052, 2.983, 13.344], [2.998, 8.138, 13.287], [6.63, 6.561, 7.259], [2.725, 1.775, 7.15], [2.504, 6.864, 6.856], [7.392, 6.573, 8.703], [1.704, 1.382, 13.369], [1.184, 1.046, 11.827], [9.405, 3.22, 12.121], [6.426, 0.661, 8.831], [5.782, 0.327, 10.287], [1.629, 4.246, 12.394], [10.016, 9.482, 6.82], [9.395, 3.806, 5.756], [9.366, 2.787, 10.54], [0.079, 4.314, 12.074], [6.512, 8.329, 10.61], [0.58, 0.2, 6.637], [7.435, 10.098, 12.414], [1.262, 1.297, 7.64], [8.175, 3.65, 8.069], [7.003, 2.709, 5.83], [6.889, 3.252, 10.282], [4.992, 4.788, 9.967], [0.353, 3.848, 6.48], [1.536, 0.612, 9.069], [5.041, 6.431, 7.547], [5.051, 9.47, 12.489], [3.737, 4.37, 6.71], [3.192, 6.551, 12.998], [5.783, 1.675, 6.139], [3.136, 2.977, 6.145], [9.862, 2.122, 13.24], [4.432, 2.27, 5.412], [3.141, 2.385, 17.258], [7.929, 3.869, 6.482], [3.508, 5.226, 10.356], [1.491, 0.011, 10.603], [6.676, 9.743, 8.096], [6.801, 7.912, 6.354], [5.627, 1.62, 7.773], [6.175, 0.134, 5.697], [2.995, 0.34, 13.468], [0.434, 5.36, 7.097], [0.163, 8.031, 6.404], [10.139, 8.426, 9.576], [0.37, 9.352, 10.663], [5.49, 4.034, 12.387], [3.685, 6.448, 11.446], [0.928, 6.899, 7.31], [2.892, 5.455, 8.887], [7.207, 5.324, 6.372], [6.237, 9.715, 11.391], [3.712, 4.593, 15.257], [2.554, 4.134, 11.072], [4.086, 5.734, 14.119], [10.09, 2.787, 19.173], [1.534, 0.179, 22.575], [10.278, 8.284, 24.586], [5.363, 3.59, 19.759], [6.933, 7.819, 19.007], [3.282, 1.596, 23.059], [6.818, 9.19, 20.627], [10.212, 1.424, 20.882], [6.783, 0.226, 24.53], [0.378, 7.48, 17.101], [10.28, 6.844, 23.062], [7.6, 2.405, 14.869], [8.072, 3.905, 12.693], [8.753, 5.356, 20.502], [5.03, 7.959, 22.772], [3.117, 9.499, 20.234], [1.437, 0.206, 20.442], [8.863, 10.385, 15.228], [5.031, 9.432, 24.16], [8.542, 5.431, 22.576], [3.281, 0.227, 24.532], [8.528, 7.957, 22.774], [3.505, 2.68, 19.369], [3.325, 1.362, 20.928], [8.702, 6.648, 18.997], [6.777, 8.285, 24.588], [5.03, 2.71, 22.768], [6.782, 5.475, 24.531], [5.031, 4.182, 24.159], [1.6, 5.53, 20.319], [8.511, 9.13, 18.776], [10.284, 5.476, 24.535], [3.281, 5.477, 24.533], [3.282, 8.287, 24.586], [8.542, 0.179, 22.576], [1.533, 5.429, 22.576], [10.283, 0.225, 24.533], [10.292, 8.002, 19.029], [0.546, 4.724, 18.4], [8.531, 2.708, 22.773], [3.335, 6.598, 20.992], [10.349, 6.677, 20.879], [1.194, 9.922, 18.392], [1.53, 7.957, 22.775], [6.75, 6.353, 20.794], [3.043, 8.778, 18.318], [3.279, 6.847, 23.061], [6.778, 6.846, 23.062], [1.531, 9.432, 24.161], [8.215, 3.83, 19.286], [3.015, 4.053, 20.76], [1.518, 1.875, 19.114], [5.036, 0.183, 22.575], [10.283, 3.035, 24.583], [8.531, 9.431, 24.161], [6.779, 3.036, 24.585], [1.534, 2.708, 22.772], [1.533, 4.181, 24.16], [8.536, 10.42, 20.421], [3.283, 3.035, 24.585], [5.09, 8.864, 18.811], [4.813, 5.359, 20.539], [6.78, 1.598, 23.06], [10.41, 4.133, 20.689], [8.585, 1.319, 18.937], [8.534, 4.181, 24.16], [5.052, 10.283, 20.422], [4.95, 1.132, 18.888], [6.808, 2.346, 19.04], [10.282, 1.594, 23.059], [5.032, 5.432, 22.574], [4.682, 5.025, 16.565], [3.298, 5.078, 18.632], [6.588, 3.871, 14.036], [1.634, 1.055, 17.038], [2.179, 4.795, 15.74], [6.311, 2.374, 17.15], [5.795, 10.495, 15.32], [6.763, 1.257, 20.857], [4.212, 5.905, 17.71], [0.516, 5.646, 16.654], [6.83, 5.564, 15.074], [3.566, 7.154, 17.159], [1.812, 5.711, 13.086], [9.097, 5.81, 15.904], [7.776, 6.611, 15.683], [9.414, 1.73, 15.171], [10.355, 9.389, 20.588], [5.406, 6.212, 18.65], [1.097, 1.119, 14.919], [10.332, 2.239, 17.027], [4.846, 1.403, 16.359], [3.293, 10.303, 16.902], [7.289, 9.66, 14.363], [1.732, 7.339, 19.224], [7.911, 7.724, 14.618], [7.182, 7.273, 16.925]]}, "structure_after_r2SCAN": {"cell_angstrom": [10.5, 10.5, 30.0], "elements": "O O O O O Si Si O Si Si Si Si O O O O O O Si O O O Si O Si Si O Si Si O O O O O O Si O O O O Si O O O O Si Si Si O O O Si Si Si O O O O O O O Si O O O Si O O Si Si O O Hf O O O Hf Hf O O O O Hf O O Hf O O Hf O Hf O O O Hf O O O O O Hf Hf O O O O O O O Hf O O O O O O O Hf Hf Hf Hf O O O O O Hf O O Hf Hf O O Hf Hf O O Hf Hf O Hf Hf O O O Zr Zr O O O O P Zr O O O O P Zr O O O O Zr O Zr O O O", "tags": "0001110111010010110000111011001110100011000101001010110000100111100011111221121121211121112222111222211222222112111211222111222222121121121112211111111111111111111111111", "positions_angstrom": [[0.65, 7.372, 8.865], [7.923, 1.244, 9.094], [8.606, 9.774, 6.081], [4.578, 3.378, 14.809], [2.956, 9.861, 11.028], [7.505, 7.138, 10.217], [7.054, 9.508, 6.523], [7.199, 5.864, 11.153], [8.159, 2.798, 9.442], [6.245, 4.553, 11.012], [3.577, 5.791, 7.456], [3.507, 9.71, 12.551], [9.646, 9.429, 8.388], [1.666, 3.479, 5.529], [9.009, 7.688, 10.389], [0.365, 2.667, 7.627], [2.049, 3.123, 13.314], [2.993, 8.318, 13.249], [6.63, 6.561, 7.259], [2.725, 1.775, 7.15], [2.504, 6.864, 6.856], [7.392, 6.573, 8.703], [1.733, 1.516, 13.264], [1.23, 1.124, 11.749], [9.477, 3.32, 12.054], [6.426, 0.661, 8.831], [5.737, 0.347, 10.257], [1.666, 4.396, 12.36], [10.016, 9.482, 6.82], [9.395, 3.806, 5.756], [9.375, 2.852, 10.498], [0.138, 4.422, 11.954], [6.496, 8.34, 10.61], [0.58, 0.2, 6.637], [7.501, 10.242, 12.261], [1.262, 1.297, 7.64], [8.175, 3.65, 8.069], [7.003, 2.709, 5.83], [6.891, 3.28, 10.291], [5.048, 4.93, 10.004], [0.353, 3.848, 6.48], [1.536, 0.612, 9.069], [5.041, 6.431, 7.547], [5.12, 9.59, 12.509], [3.737, 4.37, 6.71], [3.176, 6.748, 12.884], [5.783, 1.675, 6.139], [3.136, 2.977, 6.145], [9.961, 2.199, 13.13], [4.432, 2.27, 5.412], [3.213, 2.727, 16.997], [7.929, 3.869, 6.482], [3.55, 5.349, 10.341], [1.536, 0.03, 10.584], [6.676, 9.743, 8.096], [6.801, 7.912, 6.354], [5.627, 1.62, 7.773], [6.175, 0.134, 5.697], [3.079, 0.542, 13.388], [0.434, 5.36, 7.097], [0.163, 8.031, 6.404], [10.169, 8.449, 9.579], [0.443, 9.348, 10.666], [5.595, 4.089, 12.405], [3.63, 6.659, 11.324], [0.928, 6.899, 7.31], [2.892, 5.455, 8.887], [7.207, 5.324, 6.372], [6.266, 9.758, 11.346], [3.787, 4.809, 15.068], [2.677, 4.244, 11.12], [4.142, 5.924, 13.914], [10.149, 3.209, 18.85], [1.596, 0.621, 22.222], [10.341, 8.726, 24.232], [5.415, 4.001, 19.397], [6.991, 8.22, 18.641], [3.344, 2.038, 22.705], [6.881, 9.613, 20.286], [10.258, 1.848, 20.549], [6.845, 0.668, 24.177], [0.511, 7.856, 16.776], [10.342, 7.286, 22.708], [7.508, 2.022, 14.429], [8.208, 4.007, 12.752], [8.814, 5.797, 20.15], [5.092, 8.401, 22.418], [3.183, 9.936, 19.895], [1.479, 0.599, 20.112], [8.99, 10.401, 15.149], [5.093, 9.874, 23.807], [8.604, 5.872, 22.222], [3.343, 0.668, 24.178], [8.59, 8.398, 22.42], [3.563, 3.101, 19.054], [3.438, 1.78, 20.574], [8.775, 7.074, 18.643], [6.839, 8.727, 24.235], [5.093, 3.152, 22.415], [6.844, 5.917, 24.177], [5.093, 4.624, 23.806], [1.649, 5.948, 19.98], [8.556, 9.552, 18.419], [10.346, 5.917, 24.182], [3.343, 5.919, 24.18], [3.344, 8.728, 24.233], [8.604, 0.621, 22.222], [1.595, 5.871, 22.223], [10.345, 0.666, 24.18], [10.348, 8.432, 18.657], [0.572, 5.126, 18.051], [8.594, 3.15, 22.42], [3.406, 7.028, 20.645], [10.402, 7.11, 20.538], [1.22, 10.289, 18.101], [1.592, 8.399, 22.422], [6.821, 6.779, 20.445], [3.104, 9.131, 18.013], [3.342, 7.289, 22.707], [6.841, 7.288, 22.708], [1.594, 9.874, 23.808], [8.278, 4.254, 18.964], [3.071, 4.471, 20.439], [1.566, 2.272, 18.821], [5.098, 0.625, 22.222], [10.345, 3.477, 24.229], [8.594, 9.872, 23.807], [6.842, 3.478, 24.231], [1.596, 3.149, 22.418], [1.596, 4.623, 23.807], [8.583, 10.84, 20.073], [3.346, 3.477, 24.232], [5.146, 9.264, 18.491], [4.863, 5.768, 20.202], [6.842, 2.039, 22.706], [10.474, 4.565, 20.354], [8.64, 1.738, 18.595], [8.597, 4.623, 23.807], [5.132, 10.704, 20.07], [5.08, 1.537, 18.477], [6.888, 2.796, 18.662], [10.345, 2.036, 22.706], [5.094, 5.874, 22.221], [4.757, 5.325, 16.337], [3.324, 5.5, 18.334], [6.679, 3.827, 14.011], [1.691, 1.407, 16.792], [2.264, 5.042, 15.554], [6.495, 2.801, 16.74], [5.778, 10.603, 15.35], [6.811, 1.692, 20.497], [4.26, 6.287, 17.396], [0.579, 6.026, 16.288], [6.952, 5.626, 14.925], [3.634, 7.525, 16.806], [1.8, 5.892, 13.011], [9.188, 6.26, 15.534], [7.76, 6.865, 15.356], [9.428, 1.759, 15.013], [10.394, 9.81, 20.255], [5.437, 6.631, 18.34], [1.096, 1.198, 14.777], [10.363, 2.57, 16.731], [4.939, 1.658, 16.209], [3.329, 10.663, 16.67], [7.29, 9.995, 14.24], [1.779, 7.748, 18.919], [7.687, 7.946, 14.26], [7.203, 7.542, 16.616]]}, "run_times": ["melt and quench of 2 cells with the learned potential PET-MAD, 64 runs (169 atoms): 2,249 to 5,240 s each on 4 vCPUs (AMD EPYC, Intel Xeon).", "r²SCAN relaxation, 126 runs (169 atoms): 118 to 813 s each on 16 vCPUs (AMD EPYC, Intel Xeon).", "HSE06 single point, 3 runs (169 atoms): 500 to 731 s each on 16 vCPUs (AMD EPYC)."]}